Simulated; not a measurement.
{"formula": "Cs3RbNa2As2", "space_group": "P3m1", "property": "spin–orbit splittings at the band edges", "method": {"name": "r²SCAN with spin–orbit coupling", "program": "dft", "known_error": "In our tests on 11 semiconductors with no atom heavier than tellurium, r²SCAN's split-off energies were typically 5% under the measured ones (in Carrier and Wei, arXiv:cond-mat/0403409), while its gaps are usually too narrow, and its spin splittings have had only one test against measurement (Sakano et al., arXiv:1205.3005)."}, "notes": ["The bands, and so the gap, were made self-consistent with spin–orbit coupling, with no atom moved."], "caution": "The crystal's structure or ground state is in some doubt; see the notes after the results.", "structure": {"cell": {"a": 5.422, "c": 11.96}, "sites": [["Cs", "1a", 0, 0, 0], ["Cs", "1a", 0, 0, 0.3247], ["Cs", "1b", "1/3", "2/3", 0.5092], ["Rb", "1b", "1/3", "2/3", 0.8273], ["Na", "1c", "2/3", "1/3", 0.1608], ["Na", "1c", "2/3", "1/3", 0.6763], ["As", "1a", 0, 0, 0.6745], ["As", "1b", "1/3", "2/3", 0.1616]], "relaxed_in": "r²SCAN+rVV10", "starting_structure": "a calculated one from the Open Quantum Materials Database"}, "values": {"r²SCAN_gap_without_the_coupling_eV": 0.68, "r²SCAN_gap_with_the_coupling_eV": 0.65, "valence_top_at": "H", "conduction_bottom_at": "Γ", "valence_spin_splitting_meV": 49, "conduction_spin_splitting_meV": 0, "conduction_spin_splitting_coefficient_α_eV_Å": "under 0.05"}, "ground_state": {"method": "r²SCAN+rVV10", "program": "dft", "energy_above_hull_meV_per_atom": 3, "magnetic_order": "none"}, "notes_on_the_results": {"notes": ["Without the coupling, neither edge is a threefold level that lies clear of the other bands, so no split-off energy is given.", "Spins at the valence edge: the band's two branches lie 49 meV apart, with their spins along [0 0 1]. The edge is a valley away from the k-points at which time reversal makes them meet, so it has no linear coefficient.", "Spins at the conduction edge: the band's two branches lie within 1 meV of each other. Near Γ they have no splitting that is linear in k, or one with a coefficient under 0.05 eV Å. The fit gives about 0.016, which is too small to be resolved here.", "The remaining notes are on the crystal's structure and ground state.", "The crystal's strongest bonds, judged by their lengths, formed layers before its relaxation, and now form a three-dimensional network.", "At its size, the gap in r²SCAN+rVV10 is typically 20 to 40% too narrow, by our tests, and can be under half the real one."]}, "run_times": {"this_property": ["r²SCAN single point, 2 runs (8 atoms): 9 s (36 k-points) and 11 s (196 k-points) on 4 vCPUs.", "r²SCAN single point with band energies, 2 runs (8 atoms, 72 k-points): 13 s (bands at 69 k-points) and 23 s (bands at 19 k-points) on 4 vCPUs.", "r²SCAN+SOC single point with band energies (8 atoms, 75 k-points, with a search for the band edges over many further k-points): 16 s on 16 vCPUs (AMD EPYC).", "Together these used 8.0 vCPU-minutes."]}}